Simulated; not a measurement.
{"formula": "Mg2Pd5Pt4", "space_group": "P-1", "property": "relaxed structure and formation energy", "method": {"name": "r²SCAN", "program": "dft", "known_error": "On alloys and other crystals with few anions or none in our tests, it missed measured formation enthalpies by 0.05 eV per atom and volumes by 1.5% on average. Its competing phases and elements may have used any of our builds. Put on one zero, their energies agreed within 0.13 meV per atom in nine of ten, but about one magnetic run in fifty ended in another state."}, "notes": ["A learned potential took the relaxation's first steps, and DFT finished it. No distortion of lower symmetry was looked for, except any that an order of spins or orbitals brings, so the crystal may be unstable against one.", "The values with spin–orbit coupling rest on a further run, with no atom moved. All the others leave it out.", "The hull is built from a list of measured and predicted phases of these elements, in the same method. Most of those were relaxed by a learned potential and then loosely by DFT, which in a few left the potential's cell as it was.", "In our tests the cohesive energies of 22 transition metals missed by 0.4 eV per atom on average, and a compound carries its elements' errors in proportion.", "The states at the Fermi level are averaged over about 0.1 eV.", "A label such as Pd1 counts that element's sites, in the structure's order.", "The formation energy is relative to hcp Mg, fcc Pd (ferromagnetic in r²SCAN, unlike the real metal; the moments lower that metal by about 10 meV per Pd atom) and fcc Pt.", "Our list of phases has no other structure of this formula, so none was compared."], "values": {"formation_energy_eV_per_atom": -0.401, "energy_above_hull_meV_per_atom": 33, "cohesive_energy_eV_per_atom": 4.64, "band_gap_eV": 0.0, "states_at_fermi_level_per_eV_per_atom": 0.97, "unenhanced_sommerfeld_coefficient_mJ_per_K2_per_mol_of_atoms": 2.29, "density_g_per_cm3": 13.51, "volume_Å3_per_atom": 15.21, "magnetic_order": "none", "formation_energy_with_spin_orbit_eV_per_atom": -0.393, "band_gap_with_spin_orbit_eV": 0.0, "states_at_fermi_level_with_spin_orbit_per_eV_per_atom": 0.93, "dimensions_of_bonding": 3, "is_polar": false, "nearest_neighbours_Å": {"Mg–Pd": 2.7, "Pd–Pd": 2.73, "Pd–Pt": 2.73, "Pt–Pt": 2.73}, "neighbours": {"Mg": "6 Pd at 2.70 to 2.83 Å, 5 Pt at 2.75 to 2.83 Å and 1 Mg at 3.01 Å [cuboctahedron]", "Pd1": "6 Pt (2 at 2.73, 2 at 2.76 and 2 at 2.81 Å), 4 Mg (2 at 2.82 and 2 at 2.83 Å) and 2 Pd at 2.85 Å [cuboctahedron]", "Pd2": "6 Pd at 2.73 to 2.85 Å, 2 Mg at 2.73 and 2.75 Å and 4 Pt at 2.79 to 2.85 Å [cuboctahedron]", "Pd3": "2 Mg at 2.70 and 2.75 Å, 6 Pd at 2.73 to 2.87 Å and 4 Pt (1 at 2.75, 2 at 2.77 and 1 at 2.84 Å) [cuboctahedron]", "Pt1": "3 Pt (1 at 2.73, 1 at 2.76 and 1 at 2.77 Å), 7 Pd at 2.73 to 2.84 Å and 2 Mg at 2.75 and 2.77 Å [cuboctahedron]", "Pt2": "5 Pt at 2.73 to 2.77 Å, 4 Pd at 2.76 to 2.85 Å and 3 Mg (1 at 2.78, 1 at 2.82 and 1 at 2.83 Å) [cuboctahedron]"}, "lowest_mixture_of_other_formulas": [{"formula": "MgPd6Pt", "space_group": "Fm-3m", "share_of_atoms": 0.455, "formation_energy_eV_per_atom": -0.291, "structure_is_by_analogy": true}, {"formula": "MgPt3", "space_group": "Pm-3m", "share_of_atoms": 0.409, "formation_energy_eV_per_atom": -0.625, "structure_is_from": "the Materials Project"}, {"formula": "MgPd5", "space_group": "Cmmm", "share_of_atoms": 0.136, "formation_energy_eV_per_atom": -0.334, "structure_is_from": "Alexandria"}], "energy_above_that_mixture_meV_per_atom": 33}, "structure": {"cell": {"a": 4.775, "b": 4.85, "c": 7.376, "alpha": 89.53, "beta": 83.91, "gamma": 80.12}, "sites": [["Mg", "2i", 0.4517, 0.0973, 0.1961], ["Pd", "1a", 0, 0, 0], ["Pd", "2i", 0.0942, 0.8157, 0.6298], ["Pd", "2i", 0.3611, 0.2784, 0.5529], ["Pt", "2i", 0.1805, 0.6396, 0.2665], ["Pt", "2i", 0.274, 0.4486, 0.9151]], "relaxed_in": "r²SCAN", "before_relaxation": {"source": "a calculated one from the Alexandria database", "space_group": "P-1", "cell": {"a": 4.811, "b": 4.898, "c": 7.44, "alpha": 89.6, "beta": 83.96, "gamma": 80.06}, "sites": [["Mg", "2i", 0.4522, 0.0977, 0.1958], ["Pd", "1a", 0, 0, 0], ["Pd", "2i", 0.0932, 0.8155, 0.6304], ["Pd", "2i", 0.3618, 0.278, 0.5528], ["Pt", "2i", 0.1808, 0.6398, 0.2664], ["Pt", "2i", 0.2738, 0.4494, 0.9147]]}}, "notes_on_the_results": {"notes": ["The relaxed crystal is itself among the listed phases, one from Alexandria.", "No lower state came from starting with parallel or opposed spins."]}, "run_times": {"relaxation_and_ground_state": ["The learned potential PET-MAD, first guess at the structure, which DFT may not use (11 atoms): 10 s on 4 vCPUs (AMD EPYC).", "r²SCAN single point (11 atoms, 60 k-points, spin-polarised): 23 s on 4 vCPUs (AMD EPYC).", "r²SCAN single point, 20 runs: from 9 s (11 atoms, 216 k-points, light settings) to 39 s (22 atoms, 112 k-points, spin-polarised, light settings) on 16 vCPUs (AMD EPYC), summing to 6.9 min.", "r²SCAN relaxation (11 atoms, 240 k-points, 5 steps): 18 s on 16 vCPUs (AMD EPYC).", "r²SCAN single point with band energies (11 atoms, 280 k-points, bands at 709 k-points): 40 s on 16 vCPUs (Intel Xeon).", "r²SCAN single point with density of states (11 atoms, 120 k-points, 960-point k-mesh for the density of states): 17 s on 16 vCPUs (AMD EPYC).", "r²SCAN+SOC single point with density of states (11 atoms, 120 k-points, 960-point k-mesh for the density of states): 81 s on 16 vCPUs (AMD EPYC).", "Together these used 2.6 vCPU-hours."]}}